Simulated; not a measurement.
{"formula": "LaPd3Ge", "space_group": "Cmcm", "property": "relaxed structure and formation energy", "method": {"name": "r²SCAN", "program": "dft", "known_error": "On alloys and other crystals with few anions or none in our tests, it missed measured formation enthalpies by 0.05 eV per atom and volumes by 1.5% on average. Its competing phases and elements may have used any of our builds. Put on one zero, their energies agreed within 0.13 meV per atom in nine of ten, but about one magnetic run in fifty ended in another state."}, "notes": ["The hull is built from a list of measured and predicted phases of these elements, in the same method. Most of those were relaxed by a learned potential and then loosely by DFT, which in a few left the potential's cell as it was.", "In our tests the cohesive energies of 22 transition metals missed by 0.4 eV per atom on average, and a compound carries its elements' errors in proportion.", "The states at the Fermi level are averaged over about 0.1 eV.", "A label such as Pd1 counts that element's sites, in the structure's order.", "The formation energy is relative to double hcp La, fcc Pd (ferromagnetic in r²SCAN, unlike the real metal; the moments lower that metal by about 10 meV per Pd atom) and diamond Ge.", "Our list of phases has no other structure of this formula, so none was compared."], "values": {"formation_energy_eV_per_atom": -0.822, "energy_above_hull_meV_per_atom": 24, "cohesive_energy_eV_per_atom": 4.84, "band_gap_eV": 0.0, "states_at_fermi_level_per_eV_per_atom": 0.54, "unenhanced_sommerfeld_coefficient_mJ_per_K2_per_mol_of_atoms": 1.28, "density_g_per_cm3": 9.14, "volume_Å3_per_atom": 19.29, "magnetic_order": "none", "dimensions_of_bonding": 3, "is_polar": false, "nearest_neighbours_Å": {"Pd–Ge": 2.43, "La–Pd": 3.01}, "neighbours": {"La": "12 Pd at 3.01 to 3.52 Å and 4 Ge at 3.34 Å [1 more Ge at 3.84 Å]", "Pd1": "1 Ge at 2.43 Å, 4 Pd at 2.76 Å and 4 La (2 at 3.01 and 2 at 3.18 Å)", "Pd2": "2 Ge at 2.46 Å (103° apart), 6 Pd (3 at 2.76, 2 at 3.02 and 1 at 3.05 Å) and 4 La (2 at 3.40 and 2 at 3.52 Å)", "Ge": "5 Pd (1 at 2.43 and 4 at 2.46 Å) and 4 La at 3.34 Å [1 more La at 3.84 Å]"}, "shortest_distances_of_other_pairs_Å": {"Ge–Ge": 3.86}, "lowest_mixture_of_other_formulas": [{"formula": "LaPd3Ge2", "space_group": "C2/m", "share_of_atoms": 0.514, "formation_energy_eV_per_atom": -0.835, "structure_is_from": "Alexandria"}, {"formula": "La4Pd12Ge", "space_group": "Im-3m", "share_of_atoms": 0.486, "formation_energy_eV_per_atom": -0.857, "structure_is_by_analogy": true}], "energy_above_that_mixture_meV_per_atom": 24}, "structure": {"cell": {"a": 5.812, "b": 10.983, "c": 6.043}, "sites": [["La", "4c", 0, 0.2397, 0.25], ["Pd", "4c", 0, 0.6693, 0.25], ["Pd", "8e", 0.2626, 0, 0], ["Ge", "4c", 0, 0.8904, 0.25]], "relaxed_in": "r²SCAN", "before_relaxation": {"source": "a calculated one from the Alexandria database", "space_group": "Cmcm", "cell": {"a": 6.35, "b": 10.467, "c": 5.92}, "sites": [["La", "4c", 0, 0.2429, 0.25], ["Pd", "4c", 0, 0.681, 0.25], ["Pd", "8e", 0.2806, 0, 0], ["Ge", "4c", 0, 0.9122, 0.25]]}}, "notes_on_the_results": {"notes": ["DFT reaches this structure both by itself and after a learned potential has taken the relaxation's first steps. No distortion of lower symmetry was looked for, except any that an order of spins or orbitals brings, so the crystal may be unstable against one.", "The relaxed crystal is itself among the listed phases, one from Alexandria.", "No lower state came from starting with parallel spins."]}, "run_times": {"relaxation_and_ground_state": ["The learned potential PET-MAD, first guess at the structure, which DFT may not use (10 atoms): 20 s on 4 vCPUs (AMD EPYC).", "r²SCAN single point, 6 runs (10 atoms): from 11 s (180 k-points, light settings) to 32 s (480 k-points) on 4 vCPUs (Intel Xeon), summing to 1.8 min.", "r²SCAN relaxation, 4 runs (10 atoms): from 13 s (72 k-points, 4 steps) to 1.8 min (192 k-points, 13 steps) on 4 vCPUs, summing to 3.0 min.", "r²SCAN single point with band energies (10 atoms, 300 k-points, bands at 207 k-points): 36 s on 4 vCPUs (Intel Xeon 6975P-C).", "Together these used 23 vCPU-minutes."]}}